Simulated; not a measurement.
{"formula": "Ba2CrO5", "space_group": "C2/m", "property": "lattice thermal conductivity", "of": {"temperature_K": 300}, "method": {"name": "harmonic phonons by finite displacements in r²SCAN", "program": "Our DFT code for the forces and phonopy 4.13 for the interpolation, with our own scripts for the force constants and sums", "known_error": "In our tests of r²SCAN, 11 of 136 crystals with a measured structure had an imaginary mode, and in 7 crystals whose lowest mode was at 20i to 73i cm⁻¹, VASP's lay within 9 cm⁻¹ of it."}, "notes": ["Wavevectors q are in the reciprocal axes of the conventional cell.", "The remaining notes are on the crystal's structure and ground state.", "The gap in r²SCAN is typically 20 to 30% too narrow, by our tests."], "caution": "Some of these results are doubtful; see the notes after them.", "structure": {"cell": {"a": 14.453, "b": 5.946, "c": 7.532, "beta": 116.21}, "sites": [["Ba", "4i", 0.0142, 0, 0.2659], ["Ba", "4i", 0.3477, 0, 0.8836], ["Cr", "4i", 0.3315, 0, 0.3524], ["O", "4g", 0, 0.2473, 0], ["O", "4i", 0.2156, 0, 0.3413], ["O", "4i", 0.4156, 0, 0.5848], ["O", "8j", 0.1552, 0.2732, 0.7614]], "relaxed_in": "r²SCAN", "starting_structure": "a calculated one from the Open Quantum Materials Database"}, "values": {"conductivity_W_per_m_K": null}, "ground_state": {"method": "r²SCAN", "program": "our DFT code", "energy_above_hull_meV_per_atom": 8, "magnetic_order": "none"}, "notes_on_the_results": {"notes": ["No conductivity was calculated, since the Boltzmann equation needs every phonon to be real.", "There are imaginary modes at 1 of the 6 wavevectors that were calculated. The lowest calculated mode is 16i cm⁻¹ at q = (0, 0, 1/2). It has 77% of its kinetic energy on Ba and 21% on O, and moves the atoms mostly along b. O moves furthest. So the crystal would probably distort at 0 K, unless zero-point motion prevents it. Heat can make such a structure stable, which harmonic phonons can't show."]}, "run_times": {"this_property": ["Our DFT code, r²SCAN single point (16 atoms, 96 k-points): 35 s on 4 vCPUs (AMD EPYC).", "Our DFT code, r²SCAN single point, 124 runs: from 11 s (16 atoms, 96 k-points) to 45 s (32 atoms, 48 k-points) on 16 vCPUs, summing to 52 min.", "Our DFT code, r²SCAN DFPT permittivity and Born charges with their ground state (16 atoms, 100 k-points, further k-points of its own for the field's response): 26 s on 16 vCPUs (AMD EPYC).", "phonopy, phonon spectrum and thermal properties from given force constants (16 atoms): 6 s on 4 vCPUs (AMD EPYC).", "phonopy, phonon density of states from given force constants (16 atoms): 3 s on 4 vCPUs (AMD EPYC).", "Together these used 14 vCPU-hours."]}}